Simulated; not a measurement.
{"formula": "TiTa3Ga2C2", "space_group": "P3m1", "property": "orbital make-up of the electronic states", "method": {"name": "r²SCAN, with Löwdin's projections of the states", "program": "our DFT code", "known_error": "In our tests on 61 crystals, our DFT code and VASP agreed within 0.05 eV on a centre and 1 point on a share nine times in ten, but another choice of orbitals often changes a share by 10 to 60% of itself, and typically moves a centre by 0.1 eV, or by 0.3 for an early metal's d and 0.7 for a metal's p."}, "notes": ["Our DFT code projects the states on free atoms' orbitals, made orthogonal by Löwdin's method, and our own script averages over energy, so counts and shares are approximate.", "A shell's centre is the mean energy of the middle 80% of its filled states, over all its element's atoms, and its marks are the means around their 10% and 90% points. Its count includes its share of the bonds, so a formally empty shell has one too.", "Energies are from the Fermi level, and states are counted down to −17 eV. A shell may have gaps between its marks, so its centre is a mean and needn't be a level. Weight in a distant band can pull a mark far out, and the centre too.", "Densities of states are of both spins, and are converged to about 5%, except beside narrow peaks and in dips. Those at the Fermi level are averaged over about 0.1 eV, so beside a steep edge they take in its tail.", "The rest of the states lies in shells that aren't named, such as most elements' outer s, or in no orbital, as between the atoms. Most metals' empty p shells aren't projected on, so their neighbours' counts and shares take in part of that weight.", "These states are calculated without spin–orbit coupling, which would split Ta 5d."], "structure": {"cell": {"a": 3.089, "c": 13.548}, "sites": [["Ti", "1a", 0, 0, 0], ["Ta", "1a", 0, 0, 0.3197], ["Ta", "1b", "1/3", "2/3", 0.5024], ["Ta", "1b", "1/3", "2/3", 0.8233], ["Ga", "1a", 0, 0, 0.6627], ["Ga", "1b", "1/3", "2/3", 0.1581], ["C", "1c", "2/3", "1/3", 0.4108], ["C", "1c", "2/3", "1/3", 0.9164]], "relaxed_in": "r²SCAN", "starting_structure": "a calculated one, made by putting other elements into a structure from the Materials Project or the Crystallography Open Database and relaxing it with the learned potential PET-OMat"}, "values": {"filled_shells": {"Ti 3d": {"electrons_per_atom": 2.8, "centre_eV": -2.74, "lower_mark_eV": -6.9, "upper_mark_eV": -0.5}, "Ta 5d": {"electrons_per_atom": 3.9, "centre_eV": -3.64, "lower_mark_eV": null, "upper_mark_eV": -0.9}, "Ga 4s": {"electrons_per_atom": 1.1, "centre_eV": -6.69, "lower_mark_eV": -9.4, "upper_mark_eV": -3.3}, "Ga 4p": {"electrons_per_atom": 2.2, "centre_eV": -3.37, "lower_mark_eV": -7.9, "upper_mark_eV": -1.4}, "C 2p": {"electrons_per_atom": 3.3, "centre_eV": -4.92, "lower_mark_eV": -6.8, "upper_mark_eV": -3.0}}, "states_at_the_fermi_level_per_eV_per_atom": 0.36, "mean_states_per_eV_per_atom_in_ranges_from_the_fermi_level": {"−1.5 to 0 eV": 0.3, "−0.3 to 0 eV": 0.3, "0 to 0.3 eV": 0.38, "0 to 1.5 eV": 0.5}, "shares_at_the_fermi_level_percent": {"Ta 5d": 55, "Ti 3d": 26, "Ga 4p": 11, "C 2p": 4, "the rest": 3}, "states_at_the_fermi_level_per_eV_per_atom_of_its_element": {"Ti 3d": 0.76, "Ta 5d": 0.54, "Ga 4s": 0.007, "Ga 4p": 0.15, "C 2p": 0.062}}, "ground_state": {"method": "r²SCAN", "program": "our DFT code", "energy_above_hull_meV_per_atom": 10, "magnetic_order": "none"}, "notes_on_the_results": {"notes": ["Part of Ta 5d lies far down, among the s bands, which pull its lower mark down to −8.6 eV, so that isn't given as a value.", "Within 1.5 eV of the Fermi level the density of states, per eV and atom and averaged over about 0.1 eV, is highest (0.71) at +1.40 eV. Within 1.5 eV of the Fermi level it is lowest (0.20) at −0.60 eV.", "The remaining notes are on the crystal's structure and ground state.", "The crystal lies 10 meV per atom above another structure of this formula, one from our own calculations in space group Pmc2_1."]}, "run_times": {"this_property": ["Our DFT code, r²SCAN single point with density of states (8 atoms, 507 k-points, 2,880-point k-mesh for the density of states): 19 s on 16 vCPUs (AMD EPYC)."]}}